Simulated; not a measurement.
{"formula": "Pb3(B3O7)(NO3)", "space_group": "Pnma", "property": "relaxed structure and ground state", "method": {"name": "r²SCAN", "program": "VASP 6.6.1", "in_general": "The crystal is relaxed with density functional theory in VASP, a plane-wave PAW code, using r²SCAN, a meta-GGA functional, with spin. DFT starts from a learned potential's guess (PET-MAD or PET-OMat) where that lies near the starting structure, and from the starting structure too where the guess goes far. A few collinear magnetic orders are tried wherever a moment survives, and the relaxation keeps the starting symmetry unless such an order lowers it. All this is at 0 K, for perfectly ordered crystals, without zero-point energy, spin–orbit coupling, a Hubbard U or long-range dispersion forces. VASP gives the energies, forces and stresses, and our own optimiser moves the atoms and the cell, with the stress corrected for the finite cutoff.", "caveats": ["Spin–orbit coupling, which is left out, may narrow this gap. In our tests on 186 insulators with lead, pooled over methods from PBE and r²SCAN to hybrids and G₀W₀, it took 0.3 eV off the gap in the median, and up to 1.4."]}, "values": {"volume_Å3_per_atom": 13.64, "density_g_per_cm3": 5.93, "formation_energy_eV_per_atom": -1.73, "cohesive_energy_eV_per_atom": 5.25, "band_gap_eV": 3.51, "least_direct_gap_eV": 3.55, "magnetic_order": "none"}, "structure": {"cell": {"a": 10.4, "b": 7.993, "c": 11.163}, "sites": [["Pb", "4c", 0.2247, 0.25, 0.0387], ["Pb", "8d", 0.0798, 0.5204, 0.768], ["B", "4c", 0.1584, 0.25, 0.3045], ["B", "8d", 0.1244, 0.0983, 0.4968], ["N", "4c", 0.3865, 0.25, 0.5863], ["O", "4c", 0.0518, 0.25, 0.2176], ["O", "4c", 0.1058, 0.25, 0.5558], ["O", "4c", 0.2804, 0.25, 0.2379], ["O", "4c", 0.3714, 0.25, 0.6974], ["O", "8d", 0.1035, 0.6138, 0.0306], ["O", "8d", 0.1216, 0.5445, 0.5626], ["O", "8d", 0.1519, 0.0958, 0.3772]], "relaxed_in": "r²SCAN", "starting_structure": "a measured one from the Crystallography Open Database", "before_relaxation": {"space_group": "Pnma", "cell": {"a": 10.348, "b": 7.891, "c": 11.212}, "sites": [["Pb", "4c", 0.2237, 0.25, 0.0362], ["Pb", "8d", 0.0867, 0.5191, 0.7647], ["B", "4c", 0.1539, 0.25, 0.3043], ["B", "8d", 0.1232, 0.0974, 0.4963], ["N", "4c", 0.3838, 0.25, 0.5942], ["O", "4c", 0.0437, 0.25, 0.2223], ["O", "4c", 0.1002, 0.25, 0.5538], ["O", "4c", 0.2734, 0.25, 0.2332], ["O", "4c", 0.3616, 0.25, 0.7012], ["O", "8d", 0.1024, 0.6151, 0.0377], ["O", "8d", 0.1209, 0.5484, 0.561], ["O", "8d", 0.1527, 0.0952, 0.3767]]}}, "measured": ["Measured at an unlisted temperature: a = 10.348 Å, b = 7.891 Å and c = 11.212 Å (Song et al., Inorganic Chemistry, 2013; COD 4335616). The relaxed volume is 1.4% larger. In the measured cell, the relaxed fractional coordinates put every atom within 0.11 Å of its measured place."], "notes_on_the_results": {"notes": ["Relaxed Pb₃(B₃O₇)(NO₃): space group Pnma, 68 atoms in the primitive cell, 13.64 Å³ per atom, 5.93 g/cm³", "Neighbours: Pb1 has 4 O (1 at 2.30, 2 at 2.31 and 1 at 2.69 Å) [PbO₄, all to one side, with angles of 57, 73, 91 and 112°; 2 more O at 3.17 Å]. Pb2 has 8 O (3 at 2.30 to 2.37 and 5 at 2.97 to 3.14 Å) [1 more O at 3.22 Å]. B1 has 4 O (2 at 1.47 and 2 at 1.48 Å). B2 has 3 O (1 at 1.36, 1 at 1.37 and 1 at 1.39 Å). N has 3 O (1 at 1.25 and 2 at 1.26 Å). O1 has 1 B at 1.47 Å and 3 Pb (2 at 2.30 and 1 at 2.69 Å). O2 has 2 B at 1.39 Å (121° apart). O3 has 1 B at 1.47 Å and 3 Pb (1 at 2.30 and 2 at 2.37 Å). O4 and O5 have 1 N at 1.25 to 1.26 Å. O6 has 1 B at 1.36 Å and 2 Pb at 2.31 and 2.34 Å. O7 has 2 B at 1.37 and 1.48 Å (122° apart) and 1 Pb at 2.97 Å. The shortest Pb–B distance is 3.05 Å, Pb–N 3.37 Å and Pb–Pb 3.67 Å.", "Formation energy: −1.730 eV per atom, from fcc Pb (space group Fm-3m), α-rhombohedral B (space group R-3m), N₂ molecules and O₂ molecules.", "Magnetism: no moments survive from a start with parallel spins.", "Band gap (r²SCAN): 3.51 eV, indirect, from Γ to the zone-boundary point k = (0.5, 0, 0.5). The least direct gap is 3.55 eV, at Γ. Spin–orbit coupling, which is left out, may narrow this gap. In our tests on 186 insulators with lead, pooled over methods from PBE and r²SCAN to hybrids and G₀W₀, it took 0.3 eV off the gap in the median, and up to 1.4. Here k is in the reciprocal axes of the conventional cell."]}, "run_times": {"this_calculation": ["The learned potential PET-MAD, first guess at the structure, which DFT may not use (68 atoms): 22 s on 4 vCPUs (Intel Xeon).", "VASP, r²SCAN single point (68 atoms, 8 k-points, spin-polarised, light settings): 31 min on 16 vCPUs (AMD EPYC).", "The learned potential PET-OMat, finite-difference Hessian to precondition DFT's relaxation, 2 runs (68 atoms): 22 to 40 s each on 4 vCPUs.", "VASP, r²SCAN relaxation (68 atoms, 8 k-points, 6 steps): 62 min on 16 vCPUs (Intel Xeon).", "VASP, r²SCAN relaxation (68 atoms, 24 k-points, 3 steps): 31 min on 32 vCPUs (Intel Xeon).", "VASP, r²SCAN single point with band energies (68 atoms, 12 k-points, bands at 65 k-points): 2.2 h on 16 vCPUs (AMD EPYC).", "Together these used 76 vCPU-hours."]}}